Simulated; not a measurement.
{"formula": "CaAgAl6", "space_group": "P4/mmm", "property": "orbital make-up of the electronic states", "method": {"name": "r²SCAN, with Löwdin's projections of the states", "program": "our DFT code", "known_error": "In our tests on 61 crystals, our DFT code and VASP agreed within 0.05 eV on a centre and 1 point on a share nine times in ten, but another choice of orbitals often changes a share by 10 to 60% of itself, and typically moves a centre by 0.1 eV, or by 0.3 for an early metal's d and 0.7 for a metal's p."}, "notes": ["Our DFT code projects the states on free atoms' orbitals, made orthogonal by Löwdin's method, and our own script averages over energy, so counts and shares are approximate.", "A shell's centre is the mean energy of the middle 80% of its filled states, over all its element's atoms, and its marks are the means around their 10% and 90% points. Its count includes its share of the bonds, so a formally empty shell has one too.", "Energies are from the Fermi level, and states are counted down to −12 eV, or −17 for Al 3p. A shell may have gaps between its marks, so its centre is a mean and needn't be a level. Weight in a distant band can pull a mark far out, and the centre too.", "Densities of states are of both spins, and are converged to about 5%, except beside narrow peaks and in dips. Those at the Fermi level are averaged over about 0.1 eV, so beside a steep edge they take in its tail.", "The rest of the states lies in shells that aren't named, such as most elements' outer s, or in no orbital, as between the atoms. Most metals' empty p shells aren't projected on, so their neighbours' counts and shares take in part of that weight.", "The empty d shell of Ca is projected on for the shares, and not for the counts.", "The d shell of Ca is wide enough to take in part of the neighbours' states, so its weight at the Fermi level can be too high."], "structure": {"cell": {"a": 4.266, "c": 8.74}, "sites": [["Ca", "1a", 0, 0, 0], ["Ag", "1b", 0, 0, 0.5], ["Al", "2h", 0.5, 0.5, 0.1464], ["Al", "4i", 0, 0.5, 0.3251]], "relaxed_in": "r²SCAN", "starting_structure": "a calculated one from the Alexandria database"}, "values": {"filled_shells": {"Ag 4d": {"electrons_per_atom": 9.6, "centre_eV": -6.65, "lower_mark_eV": -7.4, "upper_mark_eV": -5.6}, "Al 3p": {"electrons_per_atom": 2.4, "centre_eV": -3.4, "lower_mark_eV": -7.4, "upper_mark_eV": -0.9}}, "states_at_the_fermi_level_per_eV_per_atom": 0.17, "mean_states_per_eV_per_atom_in_ranges_from_the_fermi_level": {"−1.5 to 0 eV": 0.3, "−0.3 to 0 eV": 0.21, "0 to 0.3 eV": 0.17, "0 to 1.5 eV": 0.38}, "shares_at_the_fermi_level_percent": {"Al 3p": 69, "Ca 3d": 10, "Ag 4d": 1, "the rest": 20}, "states_at_the_fermi_level_per_eV_per_atom_of_its_element": {"Ca 3d": 0.13, "Ag 4d": 0.018, "Al 3p": 0.16}}, "ground_state": {"method": "r²SCAN", "program": "our DFT code", "energy_above_hull_meV_per_atom": 40, "magnetic_order": "none"}, "notes_on_the_results": {"notes": ["Within 1.5 eV of the Fermi level the density of states, per eV and atom and averaged over about 0.1 eV, is highest (0.61) at +1.25 eV. Within 1.5 eV of the Fermi level it is lowest (0.16) at +0.10 eV."]}, "run_times": {"this_property": ["Our DFT code, r²SCAN single point with density of states, 2 runs (8 atoms, 256 k-points, 2,048-point k-mesh for the density of states): 8 to 11 s each on 16 vCPUs (AMD EPYC).", "Of these, the runs added for the analysis of the shells (methods run: r²SCAN) used 2.9 vCPU-minutes.", "Of these, the runs added for the analysis of the Fermi level (methods run: r²SCAN) used 2.1 vCPU-minutes.", "A calculation may also rest on runs that weren't added for it."]}}